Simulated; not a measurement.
{"formula": "Y2TiZnAs2O2", "space_group": "P-4m2", "property": "Bader charges", "method": {"name": "r²SCAN, with Bader's analysis of the density", "program": "our DFT code", "known_error": "In our tests on over 100 crystals, our DFT code's and VASP's mean charges of an element differed by 0.01 e in the median, and by about 0.3 e at most, in perchlorates, where our DFT code's match a calculation with all the electrons."}, "notes": ["A Bader charge is not an oxidation state: in a salt it's usually smaller, and in an alloy it also counts how the atoms share the space.", "Our own script averages the atoms' charges, and gives any maximum of the density on a bond between two like atoms of a non-metal or metalloid to those atoms.", "Electrons between the atoms, as in an electride, count as an atom's unless the density has a maximum there."], "caution": "The crystal's structure or ground state is in some doubt; see the notes after the results.", "values": {"mean_charges_e": {"Y": 2.12, "Ti": 1.29, "Zn": 0.16, "As": -1.41, "O": -1.43}, "mean_basin_volumes_Å3": {"Y": 13.9, "Ti": 11.6, "Zn": 15.1, "As": 28.6, "O": 13.1}}, "structure": {"cell": {"a": 3.943, "c": 8.87}, "sites": [["Y", "2g", 0, 0.5, 0.3786], ["Ti", "1a", 0, 0, 0], ["Zn", "1b", 0.5, 0.5, 0], ["As", "2g", 0, 0.5, 0.8185], ["O", "1c", 0.5, 0.5, 0.5], ["O", "1d", 0, 0, 0.5]], "relaxed_in": "r²SCAN", "starting_structure": "a calculated one from the Open Quantum Materials Database"}, "ground_state": {"method": "r²SCAN", "program": "our DFT code", "energy_above_hull_meV_per_atom": 108, "magnetic_order": "antiferromagnetic"}, "notes_on_the_results": {"notes": ["The remaining notes are on the crystal's structure and ground state.", "Only some starts reach its moments, and DFT often gives such a metal moments that the real one lacks, so this one's may not be real."]}, "run_times": {"this_property": ["Our DFT code, r²SCAN single point with Bader charges (16 atoms, 384 k-points, spin-polarised): 96 s on 16 vCPUs (AMD EPYC)."]}}